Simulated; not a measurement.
{"formula": "RbClO3", "space_group": "R3m", "property": "relaxed structure and ground state", "method": {"name": "BLYP", "program": "dft", "in_general": "The crystal is relaxed with density functional theory in a plane-wave PAW code, using BLYP, a GGA functional, with spin. DFT starts from a learned potential's guess (PET-MAD or PET-OMat) where that lies near the starting structure, and from the starting structure too where the guess goes far. A few collinear magnetic orders are tried wherever a moment survives, and the relaxation keeps the starting symmetry unless such an order lowers it. All this is at 0 K, for perfectly ordered crystals, without zero-point energy, spin–orbit coupling, a Hubbard U or long-range dispersion forces."}, "structure": {"cell": {"a": 6.092, "c": 10.017}, "sites": [["Rb", "3a", 0, 0, 0], ["Cl", "3a", 0, 0, 0.4992], ["O", "9b", 0.1345, 0.8655, 0.4427]], "relaxed_in": "BLYP", "starting_structure": "a measured one from the Crystallography Open Database", "before_relaxation": {"space_group": "R3m", "cell": {"a": 6.092, "c": 8.173}, "sites": [["Rb", "3a", 0, 0, 0], ["Cl", "3a", 0, 0, 0.4668], ["O", "9b", 0.1296, 0.8704, 0.3981]]}}, "values": {"volume_Å3_per_atom": 21.46, "density_g_per_cm3": 2.61, "formation_energy_eV_per_atom": -0.634, "band_gap_eV": 5.32, "least_direct_gap_eV": 5.32, "magnetic_order": "none"}, "measured": ["Measured at an unlisted temperature: a = 6.092 Å and c = 8.173 Å (Brunton, Materials Research Bulletin 8, 791, 1973; COD 1524107). The relaxed volume is 22.6% larger. In the measured cell, the relaxed fractional coordinates put every atom within 0.28 Å of its measured place."], "notes_on_the_results": {"notes": ["Relaxed RbClO₃: space group R3m, 5 atoms in the primitive cell, 21.46 Å³ per atom, 2.61 g/cm³", "Neighbours: Rb has 9 O (3 at 3.07 and 6 at 3.25 Å). Cl has 3 O at 1.53 Å. O has 1 Cl at 1.53 Å and 3 Rb (1 at 3.07 and 2 at 3.25 Å).", "DFT ends in this structure from a learned potential's guess, which lay near the starting structure.", "Formation energy: −0.634 eV per atom, from bcc Rb (space group Im-3m), Cl₂ molecules and O₂ molecules.", "Magnetism: no moments survive from a start with parallel spins.", "Band gap (BLYP): 5.32 eV, direct, at the zone-boundary point k = (0, 0, 1.5). Here k is in the reciprocal axes of the conventional cell."]}, "run_times": {"this_calculation": ["BLYP single point, 2 runs (5 atoms): 6 s (108 k-points, spin-polarised) and 7 s (400 k-points) on 4 vCPUs (Intel Xeon).", "BLYP relaxation, 2 runs (5 atoms, 108 k-points): 5 s (2 steps) and 9 s (11 steps) on 4 vCPUs (Intel Xeon).", "BLYP single point with band energies, 2 runs (5 atoms, 108 k-points): 4 s (bands at 3 k-points) and 7 s (bands at 72 k-points) on 4 vCPUs (Intel Xeon).", "Together these used 2.5 vCPU-minutes."]}}